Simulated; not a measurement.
{"formula": "CaCoP2O7", "space_group": "P-1", "property": "lattice thermal conductivity", "of": {"temperature_K": 600}, "method": {"name": "the phonons' Boltzmann equation with three-phonon, four-phonon and isotope scattering but none by spins, and wave-like tunnelling between branches, on forces from r²SCAN+U", "program": "The DFT code, phono3py 4.13 and FourPhonon 1.3, with our own scripts for the force constants", "known_error": "In our test of r²SCAN near 300 K on 7 crystals with such strongly damped phonons, it was typically a factor of 1.4 from the measured value, and mostly too low. None of those was a metal or a magnet, or held hydrogen."}, "notes": ["The crystal is taken as perfectly ordered, and any mixing of its elements on one kind of site, as in a solid solution, would usually lower the conductivity, and greatly if their masses differ widely.", "The conductivity is a mean over directions, for the perfect lattice as it is at 0 K, whether or not that survives to this temperature.", "The force constants were fitted to the forces in 70 randomly displaced supercells, with Born charges found by perturbation theory with PBEsol+U, on the crystal as relaxed in that, with a U of 3.32 eV on Co.", "The forces are those of the antiferromagnetic state that was calculated, at 0 K. Heat that the spins carry is left out, and so is their scattering of phonons. That scattering would lower the lattice's part, above all where the spins are disordered. In our test at 300 K, MnF₂, MnO and MnTe, and NiO and Fe₂O₃ with a U, came out at 0.7 to 1.4 times their measured conductivities, but Cr₂O₃ at 3.4 times.", "The strongest bonds set the cubic forces' share, which says little of a loosely held atom.", "The carriers' medians are weighted by the heat that each mode carries, and that of the free path needn't be the product of the other two. These medians follow whichever modes still carry the heat, so more scattering can raise them.", "Branches are counted from the lowest at each wavevector.", "The phonons' mesh has 343 wavevectors, and a listed mode's share of the heat is that of all its equivalent wavevectors together. The modes nearest Γ also stand for the longer waves that the mesh misses, so their shares, and those of the lowest frequencies, depend on the mesh. The four-phonon rates are sampled at random, so the lifetime and share of a mode that is scattered mostly that way can be far off.", "Tunnelling between branches is in the conductivity, and is left out of the shares of the heat and of the medians.", "An element's sites are numbered in the order in which the structure lists them.", "The heat capacity and the diffusivity too are the vibrations' alone.", "Wavevectors q are in the reciprocal axes of the conventional cell.", "The remaining notes are on the crystal's structure and ground state.", "A crystal with this formula and space group has been made, but this one began from another, predicted structure, and needn't have the same arrangement of atoms.", "In our tests on oxides, the gap in r²SCAN with a U missed measured ones by 0.5 eV on average, and was about as often too wide as too narrow.", "r²SCAN+U can choose the wrong magnetic order, or give one to a crystal that really has none."], "caution": "Some of these results are doubtful; see the notes after them.", "structure": {"cell": {"a": 6.565, "b": 6.462, "c": 6.544, "alpha": 83.16, "beta": 65.98, "gamma": 87.56}, "sites": [["Ca", "2i", 0.1914, 0.3694, 0.2634], ["Co", "2i", 0.225, 0.8505, 0.9001], ["P", "2i", 0.2544, 0.3585, 0.7666], ["P", "2i", 0.3252, 0.8729, 0.3617], ["O", "2i", 0.1326, 0.1777, 0.9474], ["O", "2i", 0.1383, 0.4383, 0.6179], ["O", "2i", 0.1509, 0.8786, 0.6008], ["O", "2i", 0.2565, 0.7643, 0.2071], ["O", "2i", 0.3025, 0.5268, 0.8869], ["O", "2i", 0.4328, 0.0857, 0.2514], ["O", "2i", 0.482, 0.27, 0.6009]], "relaxed_in": "r²SCAN+U (U = 2.3 eV on Co)", "starting_structure": "a calculated one from the Open Quantum Materials Database"}, "values": {"conductivity_W_per_m_K": 1.5, "conductivity_by_axis_W_per_m_K": {"a": 1.3, "b": 1.5, "c": 1.6}, "principal_conductivities_W_per_m_K": [1.2, 1.6, 1.6], "isotopically_pure_conductivity_W_per_m_K": 1.5, "conductivity_in_100_nm_grains_W_per_m_K": 1.4, "conductivity_by_axis_within_one_100_nm_grain_W_per_m_K": {"a": 1.3, "b": 1.4, "c": 1.6}, "frequency_below_which_heat_is_carried_in_100_nm_grains_cm-1": {"50%": 102, "90%": 947}, "percent_of_heat_by_the_lowest_three_branches_in_100_nm_grains": 48, "lattice_thermal_diffusivity_mm2_per_s": 0.47, "isochoric_heat_capacity_MJ_per_m3_K": 3.13, "heat_carriers": {"median_free_path_nm": 1.5, "median_speed_km_per_s": 2.7, "median_lifetime_ps": 0.58, "percent_of_heat_capacity_that_carries_half_the_heat": 1.6}, "frequency_below_which_heat_is_carried_cm-1": {"50%": 92, "90%": 752}, "percent_of_heat_by_frequency_cm-1": {"0 to 200": 72, "200 to 400": 12, "400 to 600": 5, "600 to 800": 1, "800 to 1000": 1, "1000 to 1200": 7, "over 1200": 1}, "percent_of_heat_by_branch": {"1": 19, "2": 17, "3": 14, "4": 3, "5": 4, "6": 2, "7 to 66": 40}, "modes_that_carry_the_most_heat": [{"branch": 1, "at": "q = (0, 1/7, 0)", "equivalent_wavevectors": 2, "frequency_cm-1": 25, "speed_km_per_s": 3.4, "lifetime_ps": 14, "percent_of_heat": 3.7}, {"branch": 3, "at": "q = (0, 0, 1/7)", "equivalent_wavevectors": 2, "frequency_cm-1": 57, "speed_km_per_s": 6.8, "lifetime_ps": 2.5, "percent_of_heat": 2.8}, {"branch": 1, "at": "q = (0, 0, 1/7)", "equivalent_wavevectors": 2, "frequency_cm-1": 24, "speed_km_per_s": 3.0, "lifetime_ps": 9.1, "percent_of_heat": 2.1}, {"branch": 3, "at": "q = (0, 1/7, 0)", "equivalent_wavevectors": 2, "frequency_cm-1": 50, "speed_km_per_s": 6.4, "lifetime_ps": 2.0, "percent_of_heat": 2.0}, {"branch": 2, "at": "q = (1/7, 0, 1/7)", "equivalent_wavevectors": 2, "frequency_cm-1": 37, "speed_km_per_s": 4.4, "lifetime_ps": 3.6, "percent_of_heat": 1.8}, {"branch": 2, "at": "q = (0, 1/7, 0)", "equivalent_wavevectors": 2, "frequency_cm-1": 31, "speed_km_per_s": 4.2, "lifetime_ps": 3.8, "percent_of_heat": 1.6}, {"branch": 3, "at": "q = (0, 1/7, 1/7)", "equivalent_wavevectors": 2, "frequency_cm-1": 67, "speed_km_per_s": 6.3, "lifetime_ps": 1.8, "percent_of_heat": 1.6}, {"branch": 2, "at": "q = (0, 0, 1/7)", "equivalent_wavevectors": 2, "frequency_cm-1": 31, "speed_km_per_s": 4.0, "lifetime_ps": 3.8, "percent_of_heat": 1.5}], "heat_capacity_weighted_anharmonic_linewidth_percent_of_frequency": 7.1, "cubic_forces_at_classical_thermal_displacements_percent_of_harmonic": 19, "four_phonon_percent_of_heat_carrying_phonons_scattering": 24, "tunnelling_percent_of_conductivity": 51}, "ground_state": {"method": "r²SCAN+U", "program": "dft", "energy_above_hull_meV_per_atom": 5, "magnetic_order": "antiferromagnetic"}, "notes_on_the_results": {"notes": ["Those differ slightly, which adds to the error of any difference between the runs, and can by itself fail a check.", "The direction of the lowest principal value lies 32° from the normal to b and c.", "The conductivity would be 19% higher without four-phonon scattering, and unchanged in the relaxation-time approximation.", "Our own correction for the longest sound waves, which phono3py's mesh samples poorly, gives 6% of the conductivity.", "The grains' walls are taken to scatter every phonon. The conductivity in grains includes 0.75 W/(m K) of tunnelling, which was calculated again with the walls' scattering added to the modes' widths. The values by axis within one grain include tunnelling.", "Tunnelling isn't calculated again for the mean values without four-phonon scattering and with one isotope of each element, but is held at 0.74 W/(m K).", "By the fitted force constants, the lowest optical mode at Γ is 78 cm⁻¹, with 57% of its kinetic energy on Ca and 34% on O (13% on O5); and the lowest mode of the waves that double the cell, at q = (1/2, 0, 1/2), is 49 cm⁻¹, with 41% of its kinetic energy on O (16% on O5), 26% on Ca, 17% on Co and 15% on P (12% on P1). A mode can be low because its atoms are heavy, so these shares needn't show which atom is held most loosely.", "At 600 K its phonons are strongly damped. Heat then also shifts their frequencies, which is left out, and can change the value by a third or more.", "A separate calculation of its harmonic spectrum, by frozen waves, found no imaginary mode at its own wavevectors.", "The remaining notes are on the crystal's structure and ground state.", "The crystal lies 5 meV per atom above another structure of this formula, one built by analogy with a form of CaCuP₂O₇, in space group P2_1/c."]}, "run_times": {"this_property": ["Drawing of randomly displaced supercells: 5 s on 4 vCPUs (AMD EPYC).", "r²SCAN+U single point, 4 runs (spin-polarised): from 9.4 min (132 atoms, 1 k-point) to 58 min (220 atoms, 1 k-point) on 16 vCPUs (Intel Xeon), summing to 1.9 h.", "r²SCAN+U single point, 15 runs (spin-polarised): from 29 min (132 atoms, 4 k-points) to 1.9 h (220 atoms, 4 k-points) on 32 vCPUs, summing to 12 h.", "r²SCAN+U single point, 55 runs (spin-polarised): from 56 s (132 atoms, 2 k-points) to 21 min (220 atoms, 4 k-points) on 16 vCPUs, summing to 6.4 h.", "r²SCAN+U single point, with its SCF unconverged, 15 runs (spin-polarised): from 15 min (176 atoms, 2 k-points) to 85 min (220 atoms, 4 k-points) on 16 vCPUs (Intel Xeon), summing to 7.7 h.", "PBEsol+U single point, 3 runs (44 atoms, spin-polarised): from 21 s (24 k-points) to 62 s (96 k-points) on 16 vCPUs (Intel Xeon), summing to 1.8 min.", "PBEsol+U search for the lowest filling of the orbitals (44 atoms, 8 k-points, spin-polarised, light settings): 9.3 min on 4 vCPUs (Intel Xeon).", "PBEsol+U relaxation (44 atoms, 24 k-points, spin-polarised, 8 steps): 75 s on 16 vCPUs (Intel Xeon).", "PBEsol+U single point with band energies, 2 runs (44 atoms, 96 k-points, spin-polarised): 96 s (bands at 46 k-points) and 98 s (bands at 91 k-points) on 16 vCPUs (Intel Xeon).", "PBEsol+U DFPT permittivity and Born charges with their ground state (44 atoms, 18 k-points, spin-polarised): 20 min on 16 vCPUs (Intel Xeon).", "phono3py and FourPhonon, phonon Boltzmann transport with three-phonon scattering and randomly sampled four-phonon processes, after a fit of force constants to given forces (22 atoms, 343 three-phonon q-points): 17 min on 16 vCPUs (Intel Xeon).", "Together these used 661 vCPU-hours."]}}